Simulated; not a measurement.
{"formula": "ScAgSn", "space_group": "P6_3mc", "property": "Mössbauer parameters", "of": {"nucleus": "119Sn"}, "method": {"name": "r²SCAN", "program": "dft", "known_error": "In our tests its isomer shifts missed 27 measured ones by 0.12 mm/s on average, and its splittings were typically a quarter off, and too large for tin(II)."}, "notes": ["The parameters are for atoms at rest. Velocities are for the γ ray of 23.87 keV. The splitting has the sign of eQVzz, for the excited level's tabulated quadrupole moment Q of −132 mb (Stone, IAEA, INDC(NDS)-0833, 2021).", "The isomer shift is against CaSnO₃ or SnO₂, from the density at the nucleus by a straight line that is fitted to the measured shifts of 27 sites. How well it ranks similar crystals hasn't been tested.", "Spin–orbit coupling is left out, which can move the gradients at and beside Sn. In our tests it moved some heavy elements' by next to nothing, and Bi's in Bi₂Se₃ by over half."], "values": {"sites": {"Sn": {"isomer_shift_mm_per_s": 1.66, "quadrupole_splitting_mm_per_s": -0.5, "Vzz_1e21_V_per_m2": 6.06, "asymmetry": 0, "Vzz_axis": "along c (towards a neighbouring Ag)"}}}, "structure": {"cell": {"a": 4.585, "c": 7.086}, "sites": [["Sc", "2a", 0, 0, 0], ["Ag", "2b", "1/3", "2/3", 0.1778], ["Sn", "2b", "1/3", "2/3", 0.7787]], "relaxed_in": "r²SCAN", "starting_structure": "a calculated one from the Open Quantum Materials Database"}, "ground_state": {"method": "r²SCAN", "program": "dft", "energy_above_hull_meV_per_atom": 0, "magnetic_order": "none"}, "notes_on_the_results": {"notes": ["By Löwdin's projections, Sn's valence shell holds 1.48 s and 3.55 p electrons, of which the p orbital along the axis of Vzz holds 1.13 electrons, and the two across it 1.21 each on average. These counts move charge from anions to cations, so they compare only between sites with like neighbours, and to about 0.03 electron. In our tests an imbalance of under 0.2 electron followed the gradient poorly. In a few test crystals an s electron was worth about +3.6 mm/s of shift, and a p electron −0.4."]}, "run_times": {"this_property": ["r²SCAN single point with electric field gradients (6 atoms, 3,888 k-points): 11 s on 16 vCPUs (AMD EPYC).", "r²SCAN single point with electric field gradients (6 atoms, 1,764 k-points): 21 s on 4 vCPUs (AMD EPYC).", "r²SCAN single point (6 atoms, 847 k-points): 17 s on 4 vCPUs (AMD EPYC).", "Together these used 5.5 vCPU-minutes."]}}